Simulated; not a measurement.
{"formula": "RbH2PO2", "space_group": "Pnma", "property": "point defect", "of": {"defect": "Sr on Rb's site"}, "method": {"name": "r²SCAN supercell at one k-point, searched from several starting structures in PBEsol, corrected for its size, and set against HSE06's band edges", "program": "VASP 6.6.1, with our DFT code for the band edges and the permittivity, and pydefect 0.10.1 for the correction"}, "notes": ["Charges from +1 to −1 were calculated, in a supercell of 48 atoms whose images lie 9.9 Å apart. There, at one mean-value k-point, away from Γ, VASP relaxed ten defect structures with PBEsol, and then, with r²SCAN, the best at each charge that the defect held. A relaxation stops, often at its first step in the second functional, once it is predicted to gain under 4 meV more in the first or 8 meV in the second, and that gain is counted. One that runs out of steps may have up to 50 meV left. The size correction (after Kumagai and Oba) uses a static permittivity of 4.4 to 4.8 by axis.", "Only the nearest neighbours are listed, so longer bonds may be left out.", "The remaining notes are on the crystal's structure and ground state.", "The gap in r²SCAN is typically 20 to 30% too narrow, by our tests."], "caution": "Some of these results are doubtful; see the notes after them.", "values": {"stable_charges": null, "transition_levels": null, "formation_energy_with_fermi_level_at_valence_band_top_eV": null, "formation_energy_with_fermi_level_in_mid_gap_eV": null}, "structure": {"cell": {"a": 7.887, "b": 6.444, "c": 7.528}, "sites": [["Rb", "4c", 0.1293, 0.25, 0.1394], ["H", "4c", -0.0177, 0.25, 0.5547], ["H", "4c", 0.2613, 0.25, 0.5509], ["P", "4c", 0.1232, 0.25, 0.6725], ["O", "8d", 0.1251, 0.0492, 0.7746]], "relaxed_in": "r²SCAN", "starting_structure": "a measured one from the Crystallography Open Database"}, "ground_state": {"method": "r²SCAN", "program": "our DFT code", "energy_above_hull_meV_per_atom": 37, "magnetic_order": "none"}, "notes_on_the_results": {"notes": ["The band edges are HSE06's, by our DFT code, 6.8 eV apart. Aligned by the mean electrostatic potential, HSE06's valence-band top lies 0.68 eV below r²SCAN's, and its conduction-band bottom 0.31 eV above r²SCAN's, whose gap is 5.79 eV with the supercell's settings. Unless it is said below, a deep level stays put while those edges move, so its depth changes by that edge's shift.", "The defect's levels aren't settled, since at a charge of −1 the whole cell rearranged. Started from the same rearrangement, the perfect supercell gains nothing that matters in PBEsol, so the rearrangement is the defect's own, and reaches too far for this cell.", "The study goes on without counting those runs of the defect, so none of the numbers below is settled. That leaves no calculated state at a charge of −1, though one there may be stable. It may lie far lower, so any formation energy below may be far too high, and any charge beyond those that were calculated is a guess. As the Fermi level rises through the gap, the defect's charge goes from +1 to 0. (+1/0) lies 4.61 eV above the valence-band top and 2.18 eV below the conduction-band bottom: its electron traps itself on and around one P (one with 2 H and 2 O neighbours). That comes from the closed shell's own orbital, counted from the band edge, which avoids the self-interaction that spreads such a carrier. This level moves with that edge, so HSE06's shift is no part of its depth.", "At a charge of +1, it has 6 O at 2.51 to 2.68 Å and 6 H at 3.14 to 3.52 Å, where Rb had 6 O at 2.86 to 3.04 Å and 6 H at 3.14 to 3.40 Å. At a charge of 0 the defect has the trapped electron. 32% of its orbital is on one P, with 41% in all on two O and 18% on one H nearby. The P's 2 bonds to H, of 1.42 Å, lengthen by between 0.03 and 0.18 Å, and its 2 bonds to O, of 1.51 Å, lengthen by between 0.06 and 0.10 Å. The P moves 0.31 Å relative to those neighbours.", "Formation energy, not settled: 0.60 eV with the Fermi level in mid-gap (−2.79 eV at the valence-band top and 1.82 eV at the conduction-band bottom), with chemical potentials, counted from the elements at 0 K, of −4.80 eV for Sr and −1.93 eV for Rb, in equilibrium with solid PH₃ from our own calculations, solid Rb₂HPO₃ (structure by analogy), solid RbH₂PO₄ from the Materials Project, solid RbPO₃ from the Materials Project and solid Rb₂SrP₂O₇ from the Materials Project. By these energies the crystal can't form from H₂ and O₂ at 1000 K and 1 bar (−0.71 eV for H and −1.10 eV for O), so, of the growths that its competing phases allow, the one that needs the least of those gases is taken, whether or not it is the best. Where the energy is below zero, the defect would form until it had moved the Fermi level. These energies put the crystal 37 meV per atom above its competing phases of other formulas, so it is taken as level with them, which narrows the chemical potentials' range or fixes them.", "At a charge of 0 the defect can capture a hole from the valence-band top, which frees 4.61 eV. Its luminescence isn't settled, since its levels aren't, so these numbers are only for information. The atoms then move, by 5.3 amu^½ Å in mass-weighted distance, and give 2.87 eV to phonons, so the emission peaks at 1.74 eV. Of that relaxation, 0.46 eV is the correction for the cell's size, mostly for the ions' polarisation beyond it. The motion and its forces are only those within the cell. By the forces that set off that motion, the phonons' mean energy is 89 meV, and so the Huang–Rhys factor is 32. That makes the band 1.19 eV wide at half its height in the cold, and 1.23 eV at 300 K. The two states' parabolas cross 0.26 eV up, which is the classical barrier to capture without light. Any error in HSE06's gap passes into these energies.", "At a charge of −1 at least one starting structure didn't settle, or rearranged the whole cell, and is left out.", "These further numbers aren't settled. A state at a charge of −1 isn't counted, since the whole cell rearranged. If it is counted, then by r²SCAN's own states, at +1 and −1, without the trapped one, (+1/−1) lies 1.39 eV below the conduction-band bottom."], "on_the_method": {"known_error": "Twenty donors' levels were 0.15 eV from measured ones on average, but the seven deeper than 0.1 eV were 0.4 off and the worst 1.4; formation energies were 0.5 eV off for Schottky and Frenkel pairs, nearly all in halides, and a like calculation of neutral oxygen vacancies was 0.8 eV off."}}, "run_times": {"this_property": ["Our DFT code, r²SCAN single point (24 atoms, 36 k-points): 13 s on 4 vCPUs (Intel Xeon).", "Our DFT code, HSE06 single point with band energies (24 atoms, 3×3×3 k-mesh, bands at 5 k-points): 2.6 min on 16 vCPUs (Intel Xeon).", "Our DFT code, r²SCAN single point with band energies (24 atoms, 54 k-points, bands at 4 k-points): 18 s on 4 vCPUs (Intel Xeon).", "Our DFT code, r²SCAN DFPT Γ-point phonons, permittivity and Born charges with their ground state (24 atoms, 36 k-points, further k-points of its own for the field's response): 31 s on 16 vCPUs (AMD EPYC).", "pydefect, finite-size charge corrections, 16 runs: 1 to 3 s each on 4 vCPUs, summing to 31 s.", "Its runs, timed or not, include those on the perfect crystal, and any on an element, but not those behind its hull of competing phases."]}}